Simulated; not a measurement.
{"formula": "KCuCl2F", "space_group": "I4/mcm", "property": "refractive index and optical absorption", "method": {"name": "r²SCAN by independent particles, moved to HSE06's gap, without excitons, local fields, phonons or spin–orbit coupling", "program": "dft", "known_error": "We have no test on magnets, and in our tests on 54 other crystals with direct gaps over 1.2 eV, it missed the refractive index measured below the gap by 3% on average."}, "notes": ["The onsets share the error of HSE06's gap. In our tests on 44 magnetic insulators of 3d metals, HSE06 missed the measured gap, mostly an edge of absorption, by 0.7 eV on average, and was usually too wide.", "The remaining notes are on the crystal's structure and ground state.", "r²SCAN can choose the wrong magnetic order, or give one to a crystal that really has none."], "caution": "Some of these results are doubtful; see the notes after them.", "structure": {"cell": {"a": 7.227, "c": 7.713}, "sites": [["K", "4a", 0, 0, 0.25], ["Cu", "4d", 0, 0.5, 0], ["Cl", "8h", 0.2211, 0.7211, 0], ["F", "4b", 0, 0.5, 0.25]], "relaxed_in": "r²SCAN", "starting_structure": "a calculated one, made by putting other elements into a structure from the Materials Project or the Crystallography Open Database and relaxing it with the learned potential PET-OMat"}, "values": {"refractive_index_at_long_wavelengths": 1.86, "electronic_permittivity": 3.45, "refractive_index_at_589_nm": 1.96, "refractive_index_at_589_nm_by_polarisation": {"across c": 1.97, "along c": 1.94}, "birefringence_at_long_wavelengths": 0.035, "birefringence_at_589_nm": 0.029, "abbe_number": 9.9, "onset_of_direct_absorption_at_1_per_μm_eV": 3.46, "onset_above_band_gap_eV": 0.22, "onset_of_direct_absorption_at_10_per_μm_eV": 3.63, "direct_absorption_at_589_nm_per_μm": 0, "efficiency_of_an_ideal_solar_cell_0.5_μm_thick_by_direct_absorption_percent": 1.5}, "ground_state": {"method": "r²SCAN", "program": "dft", "energy_above_hull_meV_per_atom": 21, "magnetic_order": "antiferromagnetic"}, "notes_on_the_results": {"notes": ["Every transition is moved up by 2.23 eV, which makes the least direct gap 3.26 eV, as in HSE06. That is also its band gap, to within 0.02 eV.", "The transition across r²SCAN's least direct gap is forbidden or nearly so: its Kane energy 2|p|²/m is under 0.01 eV. The first transition at that point whose mean Kane energy is 1 eV or more lies 0.76 eV higher.", "Some polarisation reaches 1 per μm at 3.42 eV, and at 3.51 eV all of them do, a spread of 0.09 eV. By axis, it is first reached at 3.51 eV across c and 3.42 eV along c.", "Up to 10 eV, the mean ε₂, smoothed by 0.1 eV, has peaks of 9.1 at 3.9 eV, 0.95 at 5.2 eV, 0.67 at 6.2 eV and 0.40 at 7.2 eV.", "The shift exceeds the gap that it corrects, so the strength of the absorption near the edge is uncertain. Where that absorption is strong, the index is uncertain too, even at long wavelengths. In a magnet one shift for all transitions is crude, and those within an ion's own shell, which colour many such crystals, are missing.", "The remaining notes are on the crystal's structure and ground state.", "Without a U, the gap in r²SCAN of a compound with moments on an open d shell can be several times too narrow."]}, "run_times": {"this_property": ["HSE06 single point with band energies (20 atoms, 3×3×3 k-mesh, bands at 6 k-points, spin-polarised): 36 s on 16 vCPUs (Intel Xeon).", "r²SCAN single point with independent-particle optics (20 atoms, 5×5×5 k-mesh, 176 bands, k·p interpolation between the k-points, spin-polarised): 58 s on 16 vCPUs (Intel Xeon).", "r²SCAN single point with independent-particle optics (20 atoms, 5×5×5 k-mesh, 1 k-point for the optics, 29 empty bands, spin-polarised): 14 s on 16 vCPUs (AMD EPYC).", "Together these used 29 vCPU-minutes."]}}